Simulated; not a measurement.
{"formula": "La3Ag8Zn3", "space_group": "C2/m", "property": "electric field gradients and quadrupole couplings", "method": {"name": "r²SCAN", "program": "dft", "known_error": "In our tests on 74 crystals, 83 quadrupole couplings of various elements lay typically 10% from the measured ones, and within 25% four times in five, though small ones can be far off."}, "notes": ["The gradients are for atoms at rest. Vzz is the tensor's principal value of largest size. A coupling is the size of eQVzz/h, for the isotope's tabulated quadrupole moment Q (Stone, IAEA, INDC(NDS)-0833, 2021). A site's number counts its element's sites in the structure's order."], "caution": "Some of these results are doubtful; see the notes after them.", "structure": {"cell": {"a": 16.333, "b": 4.703, "c": 9.28, "beta": 123.66}, "sites": [["La", "2a", 0, 0, 0], ["La", "4i", 0.2954, 0, 0.2954], ["Ag", "4i", 0.1254, 0, 0.8349], ["Ag", "4i", 0.132, 0, 0.4158], ["Ag", "4i", 0.3375, 0, 0.9721], ["Ag", "4i", 0.4969, 0, 0.6804], ["Zn", "2c", 0, 0, 0.5], ["Zn", "4i", 0.334, 0, 0.6846]], "relaxed_in": "r²SCAN", "starting_structure": "a calculated one from the Alexandria database"}, "values": {"sites": {"La1": {"Vzz_1e21_V_per_m2": -3.25, "asymmetry": 0.73, "Vzz_axis": "at 14° to its shortest bond (to Ag)", "isotope": "139La", "quadrupole_coupling_size_MHz": 16.2, "highest_NQR_line_MHz": 3.27}, "La2": {"Vzz_1e21_V_per_m2": -4.66, "asymmetry": 0.6, "Vzz_axis": "along b", "isotope": "139La", "quadrupole_coupling_size_MHz": 23.2, "highest_NQR_line_MHz": 4.78}, "Ag1": {"Vzz_1e21_V_per_m2": 8.33, "asymmetry": 0.06}, "Ag2": {"Vzz_1e21_V_per_m2": 7.21, "asymmetry": 0.53}, "Ag3": {"Vzz_1e21_V_per_m2": -5.3, "asymmetry": 0.61}, "Ag4": {"Vzz_1e21_V_per_m2": -5.23, "asymmetry": 0.82}, "Zn1": {"Vzz_1e21_V_per_m2": -1.57, "asymmetry": 0.62, "isotope": "67Zn", "quadrupole_coupling_size_MHz": 4.62, "highest_NQR_line_MHz": 1.3}, "Zn2": {"Vzz_1e21_V_per_m2": 3.11, "asymmetry": 0.33, "isotope": "67Zn", "quadrupole_coupling_size_MHz": 9.17, "highest_NQR_line_MHz": 2.69}}}, "ground_state": {"method": "r²SCAN", "program": "dft", "energy_above_hull_meV_per_atom": 25, "magnetic_order": "none"}, "notes_on_the_results": {"notes": ["At Ag1, Ag2, Ag3, Ag4, Zn1 and Zn2, a coarser mesh of k-points may change the gradient by up to a quarter, or by 0.04 × 10²¹ V/m² where it is small.", "Where the asymmetry is near 1, Vzz's sign and axis say little."]}, "run_times": {"this_property": ["r²SCAN single point with electric field gradients, 2 runs (14 atoms): 23 s (324 k-points) and 44 s (675 k-points) on 16 vCPUs (AMD EPYC)."]}}